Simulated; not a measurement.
{"property": "XPS core-level shifts at a defect", "host": "SiGe, ordered as zinc blende (the real alloy is random)", "formula": "SiGe", "space_group": "F-43m", "defect": "P on a site of Ge next to an interstitial F", "symbol": "P_Ge–F_i(0)", "charge": 0, "series": ["Core-level shifts of F in SiGe, ordered as zinc blende (the real alloy is random)", "Core-level shifts of P in SiGe, ordered as zinc blende (the real alloy is random)", "Core-level shifts of the host's atoms around a guest on a site of Ge next to an interstitial F in SiGe, ordered as zinc blende (the real alloy is random)"], "method": "Every value is calculated by DFT, and not measured, in the plane-wave PAW program VASP 6.6.1. The cell has 216 sites, on a lattice from r²SCAN in our DFT code, with one mean-value k-point, a cutoff of 410 eV, a finer grid for the density than usual and the PAW files F, Ge_GW, P_GW and Si_GW. The start is the lowest state of this charge in an earlier search of many sites, shapes and spins, in r²SCAN and HSE06. Its relaxation is in the meta-GGA r²SCAN, as a closed shell. That state's bonds, charges and core levels are used to choose at most three atoms, within 5.5 Å of the defect. On that structure, r²SCAN, the screened hybrid HSE06 and the GGA PBEsol give each one's binding energy as the difference of two total energies (ΔSCF), without and with a whole core hole. Its electron leaves the cell, the valence electrons relax, and the atoms and the other core electrons are held. The hole has no spin, and there is no spin–orbit coupling. Such an energy holds a constant of the PAW file, so only its shift is given, from a reference in the same supercell. Our own code aligns each cell with the perfect one by its far atoms' core levels, and takes out the potential of a charged defect's images, as Kumagai and Oba's point charges (Phys. Rev. B 89, 195205) in the crystal's calculated static permittivity. Bader charges are from critic2, with the smooth valence density summed in the whole density's basins, so they can differ from all-electron ones. The warm-ups start from neutral atoms' density, which in a charged cell draws a harmless warning from VASP's mixer (BRMIX).", "definitions": "A positive shift is to a higher binding energy. It's that between two peaks of one sample, with one Fermi level, in the limit of few defects. A defect that moves the Fermi level also moves all the peaks together, which isn't counted. A charged defect's own potential is counted, with no screening by free carriers or by a nearby defect of the other sign. The initial-state part is from the Kohn–Sham core level in the ground state, and the screening part is the rest, which is negative where the electrons screen the hole better than at the reference. The final state is the one that an SCF with a closed shell reached, and there are no satellites, widths or intensities. Few atoms lie beside a dilute defect, so a shift doesn't show that its peak could be seen. A small v is a vacancy.", "lab_check": "This method missed its lab check, whose mark was a mean miss of 25%. On 36 shifts of a host's atom with one or two known bonds changed, r²SCAN's mean miss was 0.63 eV, or 56% of the measured shifts' mean size (59% in HSE06 and 52% in PBEsol). Of the 34 that were measured at 0.3 eV or more, it gave 33 the right sign and 1 almost no shift, but it gave the smaller shift of Si–H in silicon the wrong sign. All are lines of O, C, Si, Ge or As, so no metal's line was checked, and none was measured at a lone defect in a bulk crystal. They are of the same bond at a surface, at an interface or in a film, where its strain, screening and charge differ. Our shift was too large in 13 of the 14 where our defect was charged (mostly O–H), and too small in 15 of the 22 where it was neutral. On 6 shifts between two forms of a guest, mostly in heavily doped or implanted samples, r²SCAN's mean miss was 2.55 eV (89%), with every sign right. Most of that miss is from two shifts in SiO₂ between forms of opposite charge, which it made about 2.5 times too large.", "known_error": "In our tests in r²SCAN, a cell about twice as large moved 35 shifts at 16 charged defects by a mean 0.02 eV (1.5% of their mean size) and at most 0.08, and 12 shifts at 6 neutral ones by a mean 0.04 eV (6%) and at most 0.15, at a deep defect in silicon. A cutoff of 600 eV with harder PAW files for the light elements moved 20 shifts by a mean 0.01 eV (0.7%). Like atoms' core levels in the perfect cells differ by up to 0.04 eV, and mostly by under 0.01, so a shift of under 0.1 eV means little. Searching 61 defects again, with three times the random moves, found a lower state at 7 of their 183 stable charges (4%).", "notes": ["With one k-point, atoms that should be alike beside a deep defect in silicon can differ in their places and shifts, and the most shifted of them is the one given. This host's narrow gap probably gives it the same error.", "In our tests on a few gas molecules, the frozen core of this PAW file for P made P 2p shifts about 8% larger than all-electron ΔSCF's in PySCF.", "In our tests on a few gas molecules, the frozen core of this PAW file for Si made Si 2p shifts about 10% larger than all-electron ΔSCF's in PySCF with bonds to F or Cl, and about 20% with bonds to O."], "lines": [{"line": "F 1s", "atom": "F1", "which": "the defect's own F", "neighbours_in_r²SCAN": "1 Si at 1.77 Å", "against": "the line of F_i(-1) in the same crystal", "shift_eV": {"r²SCAN": 0.79, "HSE06": 0.81, "PBEsol": 0.74}, "agreement_between_methods": "The three methods agree on the sign. They span 0.07 eV, or 9% of their mean size.", "parts_in_r²SCAN_eV": {"initial_state": 0.62, "screening": 0.17}, "alignment_and_images_included_in_r²SCAN_eV": 0.19, "reference_sites_in_r²SCAN": [{"neighbours": "1 Si at 1.85 Å", "Bader_charge_e": -0.93}]}, {"line": "P 2p", "atom": "P2", "which": "the defect's own P", "neighbours_in_r²SCAN": "4 Si at 2.33 to 2.68 Å", "against": "the line of P_Ge(+1) in the same crystal", "shift_eV": {"r²SCAN": -0.82, "HSE06": -0.85, "PBEsol": -0.75}, "agreement_between_methods": "The three methods agree on the sign. They span 0.10 eV, or 12% of their mean size.", "parts_in_r²SCAN_eV": {"initial_state": -0.81, "screening": -0.01}, "alignment_and_images_included_in_r²SCAN_eV": -0.18, "reference_sites_in_r²SCAN": [{"neighbours": "4 Si at 2.36 Å"}]}, {"line": "Si 2p", "atom": "Si3", "which": "the Si whose bonds the defect changes most, or one of several such, which is on or near a site of its own, 1.8 Å from the nearest part of the defect", "neighbours_in_r²SCAN": "1 F at 1.77 Å and 3 Ge at 2.41 Å", "against": "the line of Si in the perfect crystal", "shift_eV": {"r²SCAN": 0.66, "HSE06": 0.68, "PBEsol": 0.59}, "agreement_between_methods": "The three methods agree on the sign. They span 0.09 eV, or 14% of their mean size.", "parts_in_r²SCAN_eV": {"initial_state": 0.51, "screening": 0.15}, "alignment_and_images_included_in_r²SCAN_eV": 0.02, "reference_sites_in_r²SCAN": [{"neighbours": "4 Ge at 2.40 Å", "Bader_charge_e": 0.35}]}], "structure_in_r²SCAN": {"shape": "One F lies between the sites, with 1 Si at 1.77 Å. One P lies on a 4-fold site of Ge, with 4 Si at 2.33 to 2.68 Å. Those two atoms are 4.46 Å apart.", "largest_force_eV_per_Å": 0.02, "triplet_above_the_closed_shell_at_this_structure_and_k_point_eV": 1.11, "nearest_and_most_shifted_atoms": {"columns": "atom, x, y and z (Å from the defect's middle), and initial-state shift (eV; F 1s, Ge 2p, P 2p and Si 2p) from its own site in the perfect crystal, or for one of the defect's own atoms from its reference. The initial-state shifts of Ge are rough here, with the d shell frozen, which has moved them by up to 0.6 eV, or more than their size", "rows": ["F1 -1.286 1.287 -1.286 +0.62", "P2 1.286 -1.286 1.286 -0.81", "Si3 -0.263 0.262 -0.263 +0.51", "Si4 2.670 -2.670 0.013 +0.47", "Si5 0.013 -2.670 2.670 +0.47", "Si6 2.670 -0.013 2.670 +0.47", "Si7 -2.834 2.833 -0.021 -0.08", "Si8 -0.021 2.833 -2.834 -0.08", "Si9 -2.833 0.021 -2.834 -0.08", "Ge10 -1.462 1.462 1.449 -0.19", "Ge11 1.449 1.462 -1.462 -0.19", "Ge12 -1.462 -1.449 -1.462 -0.19", "Ge13 -1.435 4.215 -1.435 -0.11", "Ge14 -4.216 1.435 -1.435 -0.11", "Ge15 -1.435 1.435 -4.216 -0.11", "Ge16 -1.415 -4.096 1.333 +0.09", "Ge17 -4.225 4.225 1.337 -0.14"]}, "references": {"F_i(-1)": "One F lies between the sites, with 1 Si at 1.85 Å.", "P_Ge(+1)": "One P lies on a 4-fold site of Ge, with 4 Si at 2.36 Å."}, "primitive_cell_Å": ["2.7734 -2.7734 0.0000", "-2.7734 0.0000 -2.7734", "2.7734 2.7734 0.0000"], "supercell_matrix": [[3, 6, 3], [3, 0, 3], [3, 0, -3]], "nearest_image_Å": 16.6}, "run_times": ["r²SCAN relaxation in VASP, with core levels and a triplet's single point, 3 runs (216 to 217 atoms): 1,611 to 2,675 s each on 16 vCPUs (AMD EPYC, Intel Xeon).", "r²SCAN relaxation of the perfect cell in VASP, with core levels (216 atoms): 697 s on 16 vCPUs (AMD EPYC).", "r²SCAN single point in VASP, and its Bader charges in critic2, 4 runs (216 to 217 atoms): 804 to 3,479 s each on 16 vCPUs (AMD EPYC).", "r²SCAN single points without a core hole and with each, in VASP, from a semilocal warm-up, 5 runs (216 to 217 atoms): 925 to 3,348 s each on 16 vCPUs (AMD EPYC, Intel Xeon).", "HSE06 single point without a core hole, in VASP, from a semilocal warm-up, 5 runs (216 to 217 atoms): 1,631 to 5,709 s each on 16 vCPUs (AMD EPYC, Intel Xeon).", "HSE06 single point with a core hole, in VASP, from a semilocal warm-up, 7 runs (216 to 217 atoms): 1,397 to 2,312 s each on 16 vCPUs (AMD EPYC, Intel Xeon).", "PBEsol single points without a core hole and with each, in VASP, from a semilocal warm-up, 5 runs (216 to 217 atoms): 280 to 1,423 s each on 16 vCPUs (AMD EPYC, Intel Xeon).", "PBEsol single point without a core hole, in VASP, from a semilocal warm-up (216 atoms): 227 s on 16 vCPUs (Intel Xeon)."]}